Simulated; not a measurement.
{"fragment": "CH3CCH", "formula": "C3H4", "face": "NiAl(110)", "about": "Part of a network of reactions for the thermal atomic layer deposition of NiAl on itself. The slab was cut from the crystal at rev-vdW-DF2's lattice (a = 2.881 Å), and is 6.2 Å thick, with its lowest 50% of atoms held and Al and Ni outermost. In rev-vdW-DF2 it had the lowest surface energy of 8 endings of 5 low-index faces that aren't polar, each in its smallest cell, at chemical potentials midway between those of the film's equilibria with its two neighbouring solids. In rev-vdW-DF2's tests of this slab with Cl, CO and an adatom, a finer k-mesh than the energies' moved an energy of adsorption by up to 0.02 eV (1.2%), a wider cell (where the site was the same) by 0.01 eV (1.1%), and more held layers by 0.04 eV (2.9%), where the percentages are of those energies' mean size.", "method": "Plane-wave PAW DFT. rev-vdW-DF2 made the structures and vibrations, from starts that learned potentials proposed, and r²SCAN+rVV10, optB88-vdW and RPBE are single points on those structures. optB88-vdW is close kin to rev-vdW-DF2, so their agreement shows little, and RPBE has no dispersion, so it binds large fragments too weakly. A star marks what is adsorbed. Each fragment is alone in its cell on a clean face, where a film that grows is crowded and rough. Energies are electronic, with no zero-point energy unless they say so. The slab is Al32Ni32, with its lowest 32 atoms held, in a cell of 0.94 nm² by 22.5 Å, with a dipole correction. Its k-mesh is 2×2 shifted for structures and 3×3 for energies, which are extrapolated from a Gaussian smearing of 0.2 eV. Each energy had a search for lower electronic states. rev-vdW-DF2's also tested for a magnet, and the other methods have spin only where it found one. Free molecules and solids were relaxed in rev-vdW-DF2 too, in cells and meshes of their own, and each method has one cutoff for them and the slab. Atoms count as bonded within 1.22 times the sum of their covalent radii plus 0.1 Å, and hollows of different stacking aren't told apart. Wavenumbers are with the slab held still, so by the reduced mass the stretch of a bond to one of its atoms is too low, by up to about half where that atom is much the lighter.", "search": "The learned potential PET-MAD relaxed 112 starts, which were made by docking it at random sites. It then tried 64 changes to the lowest. Another learned potential relaxed 144 more starts. DFT relaxed 3 of the proposed structures.", "known_errors": ["Against 9 binding energies of H, O and small molecules on Ru, Rh and Ir, derived from measurements, the mean absolute error was 0.33 eV (29% of the mean size) in rev-vdW-DF2, 0.49 (43%) in r²SCAN+rVV10, 0.33 (29%) in optB88-vdW and 0.29 (25%) in RPBE. In rev-vdW-DF2, all of them were too strong. RPBE's error is mostly that of NH₃ and two alkanes, which it binds too weakly or not at all. In rev-vdW-DF2, 7 differences between them of over 0.2 eV (0.61 on average) were 25% off, and 100% had the right sign. So rev-vdW-DF2 missed our pass mark (0.2 eV and 25%, with differences under 50% off and 85% right in sign). Trends between faces are barely tested. No measured case had a halogen, a precursor or a large ligand, or was on Mo or a compound.", "A random 75 early fragments were searched again, about three times as hard and from another seed. In rev-vdW-DF2 that found a state over 0.1 eV lower (3% of a mean formation energy) in 6 of them, by at most 0.8 eV. The larger ones among them had had about 50 to 65 starts on PET-MAD, where later ones have 112."], "adsorption_energy_eV": {"reaction": "CH3CCH(g) → CH3CCH*", "rev-vdW-DF2": -2.01, "r²SCAN+rVV10": -2.29, "optB88-vdW": -1.94, "RPBE": -1.13, "range": "1.16 eV, 63% of their mean size (0.35 eV without RPBE)", "signs": "agree"}, "formation_energy_eV": {"reaction": "3 CH4(g) → CH3CCH* + 4 H2(g)", "rev-vdW-DF2": 2.83, "r²SCAN+rVV10": 3.02, "optB88-vdW": 2.83, "RPBE": 3.83, "range": "1.00 eV, 32% of their mean size (0.19 eV without RPBE)", "signs": "agree"}, "desorption": {"about": "Whole, by detailed balance with an ideal gas, assuming that every collision sticks with no barrier, on 15 sites a nm². It may react sooner. The adsorbate's atoms vibrate harmonically on a rigid slab, with imaginary modes and those under 50 cm⁻¹ raised to that, which understates the entropy of what is loosely bound.", "°C": [200, 300, 400], "rev-vdW-DF2_zero_point_change_on_adsorbing_eV": 0.05, "free_energy_of_adsorption_at_10_Pa_eV": {"rev-vdW-DF2": [-0.71, -0.44, -0.18], "r²SCAN+rVV10": [-0.99, -0.73, -0.47], "optB88-vdW": [-0.64, -0.38, -0.11], "RPBE": [0.16, 0.43, 0.69]}, "log10_rate_constant_per_s": {"rev-vdW-DF2": [-3.4, 0.2, 2.7], "r²SCAN+rVV10": [-6.5, -2.4, 0.5], "optB88-vdW": [-2.7, 0.8, 3.2], "RPBE": [5.8, 7.8, 9.2], "range": [12.3, 10.2, 8.7], "range_without_RPBE": [3.8, 3.2, 2.7]}}, "in_rev-vdW-DF2": {"bonded": "C to 1 Al and 2 Ni (×2)", "bonds_to_the_slab_Å": {"C1–Al(s)": [2.02], "C1–Ni(s)": [2.09, 2.09], "C3–Al(s)": [2.03], "C3–Ni(s)": [2.13, 2.13]}, "own_bonds_Å": {"C1–H2": 1.1, "C1–C3": 1.4, "C3–C4": 1.52, "C4–H5": 1.1, "C4–H6": 1.1, "C4–H7": 1.1}, "bader_charge_e": -1.45, "bader_charges_e": {"C1": -0.81, "H2": 0.04, "C3": -0.74, "C4": 0.02, "H5": 0.02, "H6": 0.02, "H7": 0.0}, "work_function_eV": {"clean": 4.89, "with_it": 4.45}, "d_band_centre_of_the_bonded_atoms_when_clean_eV": -1.53, "largest_move_of_a_slab_atom_Å": 0.28, "wavenumbers_cm-1": "85 110 181 258 297 366 387 571 827 922 974 1008 1141 1299 1344 1424 1430 2909 2918 2986 2990", "poses_and_their_eV_above_it_on_the_structures_mesh": [["C to 1 Al and 2 Ni (×2)", 0.0], ["C to 2 Al and 1 Ni (×2)", 0.06], ["C to 1 Al and 2 Ni; C to 2 Al and 1 Ni", 0.34]], "structure_Å": "C1 0.00 0.00 1.33; H2 -0.43 0.31 2.30; C3 1.14 -0.81 1.39; C4 1.70 -1.20 2.75; H5 0.93 -1.74 3.33; H6 1.98 -0.29 3.31; H7 2.59 -1.84 2.69; Al(s) -1.19 0.84 -0.07; Ni(s) 1.45 0.85 0.08; Ni(s) -0.32 -1.65 0.08; Al(s) 2.30 -1.63 -0.07"}, "run_times": ["a search for a fragment's poses with the learned potential PET-MAD (71 atoms): 224 s on 16 vCPUs (AMD EPYC).", "relaxations with a learned potential, and not DFT (71 atoms): 15 s on one shared H100.", "rev-vdW-DF2 relaxation of a slab, 4 runs (64 to 71 atoms): 23 to 54 s each on 16 vCPUs (AMD EPYC).", "rev-vdW-DF2 single point on a slab, with a search for lower electronic states, 4 runs (64 to 71 atoms): 11 to 148 s each on 16 vCPUs (AMD EPYC).", "r²SCAN+rVV10 single point on a slab, with a search for lower electronic states, 2 runs (64 to 71 atoms): 71 to 72 s each on 16 vCPUs (AMD EPYC).", "optB88-vdW single point on a slab, with a search for lower electronic states, 2 runs (64 to 71 atoms): 18 to 33 s each on 16 vCPUs (AMD EPYC).", "RPBE single point on a slab, with a search for lower electronic states, 2 runs (64 to 71 atoms): 17 to 28 s each on 16 vCPUs (AMD EPYC).", "rev-vdW-DF2 force constants of an adsorbate by finite differences in the DFT code, 2 runs (71 atoms): 153 to 187 s each on 16 vCPUs (AMD EPYC)."]}